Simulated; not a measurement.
{"formula": "Ni3Pd2Cu", "space_group": "C2/m", "property": "electric field gradients and quadrupole couplings", "method": {"name": "r²SCAN", "program": "our DFT code", "known_error": "In our tests on 74 crystals, none a known magnet or with a U, 83 quadrupole couplings lay typically 10% from the measured ones, but small ones can be far off, and in four salts with nearly degenerate d orbitals Fe's Mössbauer splittings were mostly 1.6 to 3 times too large."}, "notes": ["The gradients are for atoms at rest. Vzz is the tensor's principal value of largest size. A coupling is the size of eQVzz/h, for the isotope's tabulated quadrupole moment Q (Stone, IAEA, INDC(NDS)-0833, 2021). A site's number counts its element's sites in the structure's order.", "The gradients are those of the magnetic state, whose order, uneven filling of the orbitals or slight distortion can give a site a gradient or an asymmetry that the structure's symmetry forbids. Where it makes a site's atoms differ, the largest is given. An NQR line leaves out the hyperfine field of that order, which would split it.", "The remaining notes are on the crystal's structure and ground state.", "r²SCAN can give a metal moments that are too large, or that the real one lacks, and can choose the wrong order."], "caution": "Some of these results are doubtful; see the notes after them.", "structure": {"cell": {"a": 11.078, "b": 3.673, "c": 8.134, "beta": 117.04}, "sites": [["Ni", "4i", 0.0475, 0, 0.3917], ["Ni", "4i", 0.2857, 0, 0.6072], ["Ni", "4i", 0.3805, 0, 0.3926], ["Pd", "4i", 0.2076, 0, 0.8582], ["Pd", "4i", 0.4685, 0, 0.1411], ["Cu", "4i", 0.1293, 0, 0.139]], "relaxed_in": "r²SCAN", "starting_structure": "a calculated one from the Alexandria database"}, "values": {"sites": {"Ni1": {"Vzz_1e21_V_per_m2": 1.5, "asymmetry": 0.43, "isotope": "61Ni", "quadrupole_coupling_size_MHz": 5.89, "highest_NQR_line_MHz": 3.03}, "Ni2": {"Vzz_1e21_V_per_m2": -1.84, "asymmetry": 0.43, "isotope": "61Ni", "quadrupole_coupling_size_MHz": 7.22, "highest_NQR_line_MHz": 3.72}, "Ni3": {"Vzz_1e21_V_per_m2": -1.47, "asymmetry": 1.0, "isotope": "61Ni", "quadrupole_coupling_size_MHz": 5.76, "highest_NQR_line_MHz": 3.32}, "Pd1": {"Vzz_1e21_V_per_m2": 1.06, "asymmetry": 0.39, "isotope": "105Pd", "quadrupole_coupling_size_MHz": 16.9, "highest_NQR_line_MHz": 4.94}, "Pd2": {"Vzz_1e21_V_per_m2": -1.73, "asymmetry": 0.15, "isotope": "105Pd", "quadrupole_coupling_size_MHz": 27.7, "highest_NQR_line_MHz": 8.26}, "Cu": {"Vzz_1e21_V_per_m2": 1.8, "asymmetry": 0.59, "Vzz_axis": "at 89° to its shortest bond (to Pd)", "isotope": "63Cu", "quadrupole_coupling_size_MHz": 9.58, "highest_NQR_line_MHz": 5.06}}}, "ground_state": {"method": "r²SCAN", "program": "our DFT code", "energy_above_hull_meV_per_atom": 56, "magnetic_order": "ferromagnetic"}, "notes_on_the_results": {"notes": ["By Löwdin's projections, Cu's d orbitals hold 9.75 electrons, and dxy + dx²−y² − (dxz + dyz)/2 − dz² is 0.00, with z along the axis of Vzz. These counts move charge from anions to cations, so they compare only between sites with like neighbours, and to about 0.03 electron. A positive imbalance makes Vzz more positive, but uneven p orbitals, which aren't counted, often outweigh it.", "The gradient at Pd1 and Pd2 is what is left of large parts that cancel. In our repeats of gradients over 0.3 × 10²¹ V/m² that passed our other checks, our DFT code's and VASP's sizes differed by over a quarter at 3 of 36 sites of Pd and 12 of 55 of Pt.", "The gradient at Ni1, Ni2 and Ni3 is less sure than the known error says. In our repeats of gradients over 0.3 × 10²¹ V/m² that passed our other checks, our DFT code's and VASP's sizes differed by over a quarter at 17 of 48 sites of Ni and 12 of 44 of Ir, against 4% of all others.", "At Ni1, Ni2, Ni3, Pd1 and Pd2, a coarser mesh of k-points may change the gradient by up to a quarter, or by 0.04 × 10²¹ V/m² where it is small.", "Where the asymmetry is near 1, Vzz's sign and axis say little."]}, "run_times": {"this_property": ["Our DFT code, r²SCAN single point with electric field gradients, 2 runs (12 atoms, spin-polarised): 67 s (735 k-points) and 2.7 min (1,344 k-points) on 16 vCPUs.", "Our DFT code, r²SCAN single point (12 atoms, 784 k-points, spin-polarised): 85 s on 16 vCPUs (AMD EPYC).", "Together these used 83 vCPU-minutes."]}}